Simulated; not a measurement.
{"formula": "CoAu5", "space_group": "P4/mmm", "property": "magnetic moments under pressure", "method": {"name": "r²SCAN, from cells of slightly less and more volume with the shape and atoms relaxed, at 0 K", "program": "dft", "known_error": "In our tests of r²SCAN on three strongly magnetic metals, the net moment's fall with pressure was within 12% of the measured one in two of them, but three times too small in YFe₂, and in 29 crystals whose d ln m/d ln V was 1 or more, another meta-GGA found no magnetic order in half, and typically differed by a factor of two in the rest."}, "notes": ["The values leave out spin–orbit coupling.", "The remaining notes are on the crystal's structure and ground state.", "r²SCAN puts the magnetic metals Cr, Fe and Co too low in energy beside many of their compounds, so one that has been made can seem unstable, most of all where that element is among its competing phases.", "r²SCAN can give a metal moments that are too large, or that the real one lacks, and can choose the wrong order."], "values": {"log_moment_slope_with_log_volume": 0.51, "hydrostatic_bulk_modulus_GPa": 151}, "structure": {"cell": {"a": 2.866, "c": 12.143}, "sites": [["Co", "1a", 0, 0, 0], ["Au", "1d", 0.5, 0.5, 0.5], ["Au", "2g", 0, 0, 0.3252], ["Au", "2h", 0.5, 0.5, 0.1469]], "relaxed_in": "r²SCAN", "starting_structure": "a calculated one from the Alexandria database"}, "ground_state": {"method": "r²SCAN", "program": "dft", "energy_above_hull_meV_per_atom": 65, "magnetic_order": "antiferromagnetic"}, "notes_on_the_results": {"notes": ["With 2% less and more volume (steps of 0.02 in ln V), and the shape and atoms relaxed, in the same magnetic order, the pressure changes by +3.19 and −2.84 GPa, which is a bulk modulus of 151 GPa. Each 1% of volume changes a by 0.27% and c by 0.46%.", "The integral of the spin density's size, which is 0.42 μB per atom, changes by −1.05% when squeezed and by +0.98% when stretched, so d ln m/d ln V is 0.51."]}, "run_times": {"this_property": ["r²SCAN relaxation in a fixed cell, 7 runs (12 atoms, 450 k-points, spin-polarised): from 15 s (1 step) to 61 s (3 steps) on 16 vCPUs, summing to 4.6 min."]}}